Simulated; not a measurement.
{"formula": "TaV5Mn6", "space_group": "Cmmm", "property": "magnetic moments under pressure", "method": {"name": "r²SCAN, from cells of slightly less and more volume with the shape and atoms relaxed, at 0 K", "program": "dft", "known_error": "In our tests of r²SCAN on three strongly magnetic metals, the net moment's fall with pressure was within 12% of the measured one in two of them, but three times too small in YFe₂, and in 29 crystals whose d ln m/d ln V was 1 or more, another meta-GGA found no magnetic order in half, and typically differed by a factor of two in the rest."}, "notes": ["r²SCAN can give V, Cr or Mn moments that are too large, or that the real metal lacks, and may then make it far too soft. In one test, on ten metals in which a third or more of the atoms were of those elements and had at least 1 μB, three bulk moduli were 24 to 43% below the measured ones, and the rest within 18%.", "The values leave out spin–orbit coupling.", "The remaining notes are on the crystal's structure and ground state.", "The magnetic orders were compared without spin–orbit coupling, which is strong on Ta, and can change which is lowest.", "r²SCAN can give a metal moments that are too large, or that the real one lacks, and can choose the wrong order.", "r²SCAN's large moments on V made several metals' volumes over 5% too large in our tests."], "values": {"log_moment_slope_with_log_volume": 2.19, "hydrostatic_bulk_modulus_GPa": 95.8}, "structure": {"cell": {"a": 4.237, "b": 12.721, "c": 5.997}, "sites": [["Ta", "2a", 0, 0, 0], ["V", "2d", 0, 0, 0.5], ["V", "4i", 0, 0.3324, 0], ["V", "4j", 0, 0.3334, 0.5], ["Mn", "4l", 0, 0.5, 0.2551], ["Mn", "8n", 0, 0.1687, 0.2534]], "relaxed_in": "r²SCAN", "starting_structure": "a calculated one from the Alexandria database"}, "ground_state": {"method": "r²SCAN", "program": "dft", "energy_above_hull_meV_per_atom": 44, "magnetic_order": "ferrimagnetic"}, "notes_on_the_results": {"notes": ["With 2% less and more volume (steps of 0.02 in ln V), and the shape and atoms relaxed, in the same magnetic order, the pressure changes by +2.01 and −1.82 GPa, which is a bulk modulus of 95.8 GPa. Each 1% of volume changes a by 0.33%, b by 0.35% and c by 0.33%.", "The integral of the spin density's size, which is 2.39 μB per atom, changes by −4.53% when squeezed and by +4.23% when stretched, so d ln m/d ln V is 2.19. The net moment changes by −0.188 and +0.193 μB per formula unit."]}, "run_times": {"this_property": ["r²SCAN relaxation in a fixed cell, 8 runs (12 atoms, 540 k-points, spin-polarised): from 31 s (1 step) to 84 s (3 steps) on 16 vCPUs (Intel Xeon), summing to 7.8 min."]}}